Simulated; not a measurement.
{"formula": "Rb2LaDySe4", "space_group": "P2/m", "property": "relaxed structure and formation energy", "method": {"name": "r²SCAN+rVV10", "program": "our DFT code"}, "notes": ["A learned potential took the relaxation's first steps, and DFT finished it. No distortion of lower symmetry was looked for, except any that an order of spins or orbitals brings, so the crystal may be unstable against one.", "The hull is built from a list of measured and predicted phases of these elements, in the same method. Most of those were relaxed by a learned potential and then loosely by DFT, which in a few left the potential's cell as it was.", "A label such as Rb1 counts that element's sites, in the structure's order.", "The formation energy is relative to bcc Rb, double hcp La, hcp Dy (taken without spin, though weak 5d moments would lower that metal by about 20 meV per atom in r²SCAN with 4f frozen) and trigonal Se.", "Our list of phases has no other structure of this formula, so none was compared.", "Dy is calculated as trivalent, with its 4f electrons held in the core, so their moment and levels are left out. Its PAW file is pslibrary's, regenerated with an added f projector that was set by agreement with VASP.", "Holding 4f in the core leaves false steps in formation energy from one lanthanide to the next. The energy above the hull mostly cancels these steps. A frozen 4f shell overstates the lanthanides' contraction. In our r²SCAN tests against measured cells, insulators' volumes were typically 2% too large with Pr or Nd and 1 to 2% too small with Dy to Tm, against 0.5% too large with Y, La or Lu.", "The gap in r²SCAN+rVV10 is usually too narrow, but the 4f levels that are left out, above all Pr's and Tb's, can really lie inside a wide gap, and make the real one narrower still."], "values": {"formation_energy_eV_per_atom": -2.054, "energy_above_hull_meV_per_atom": 10, "band_gap_eV": 2.36, "gap_is_direct": false, "least_direct_gap_eV": 2.38, "density_g_per_cm3": 5.14, "volume_Å3_per_atom": 31.82, "magnetic_order_without_4f_moments": "none", "dimensions_of_bonding": 3, "is_polar": false, "nearest_neighbours_Å": {"Dy–Se": 2.89, "La–Se": 3.0, "Rb–Se": 3.39}, "neighbours": {"Rb1": "6 Se (4 at 3.48 and 2 at 3.49 Å) [RbSe₆ octahedron, angles 77 to 103°]", "Rb2": "6 Se at 3.39 Å [RbSe₆ octahedron, angles 76 to 104°]", "La": "6 Se (4 at 3.00 and 2 at 3.01 Å) [LaSe₆ octahedron, angles 84 to 96°]", "Dy": "6 Se (2 at 2.89 and 4 at 2.91 Å) [DySe₆ octahedron, angles 84 to 96°]", "Se1": "1 Dy at 2.89 Å, 2 La at 3.00 Å and 3 Rb (2 at 3.39 and 1 at 3.49 Å)", "Se2": "2 Dy at 2.91 Å, 1 La at 3.01 Å and 3 Rb (1 at 3.39 and 2 at 3.48 Å)"}, "lowest_mixture_of_other_formulas": [{"formula": "RbDySe2", "space_group": "R-3m", "share_of_atoms": 0.5, "formation_energy_eV_per_atom": -2.041, "structure_is_by_analogy": true}, {"formula": "RbLaSe2", "space_group": "R-3m", "share_of_atoms": 0.5, "formation_energy_eV_per_atom": -2.088, "structure_is_from": "the Materials Project"}], "energy_above_that_mixture_meV_per_atom": 10}, "structure": {"cell": {"a": 7.479, "b": 4.312, "c": 8.276, "beta": 107.46}, "sites": [["Rb", "1a", 0, 0, 0], ["Rb", "1e", 0.5, 0.5, 0], ["La", "1f", 0, 0.5, 0.5], ["Dy", "1g", 0.5, 0, 0.5], ["Se", "2m", 0.2462, 0, 0.703], ["Se", "2n", 0.2779, 0.5, 0.3014]], "relaxed_in": "r²SCAN+rVV10", "before_relaxation": {"source": "a calculated one from the Alexandria database", "space_group": "P2/m", "cell": {"a": 7.547, "b": 4.355, "c": 8.388, "beta": 107.4}, "sites": [["Rb", "1a", 0, 0, 0], ["Rb", "1e", 0.5, 0.5, 0], ["La", "1f", 0, 0.5, 0.5], ["Dy", "1g", 0.5, 0, 0.5], ["Se", "2m", 0.2442, 0, 0.7002], ["Se", "2n", 0.2779, 0.5, 0.3035]]}}, "notes_on_the_results": {"notes": ["Through its 6 Se, La shares edges with 2 La and 4 Dy. Through its 6 Se, Dy shares edges with 4 La and 2 Dy. That count leaves out Rb.", "No moments survive from a start with parallel spins.", "The band gap is indirect, from Γ to the zone-boundary point k = (0.5, 0.5, −0.5). The least direct gap lies at Γ. Here k is in the reciprocal axes of the conventional cell."], "on_the_method": {"known_error": "On compounds with a large volume per atom in our tests, it missed measured formation enthalpies by 0.06 eV per atom and volumes by 1.7% on average. Its competing phases and elements may have used any of our builds. Put on one zero, their energies agreed within 0.13 meV per atom in nine of ten, but about one magnetic run in fifty ended in another state."}}, "run_times": {"relaxation_and_ground_state": ["The learned potential PET-OMat, first guess at the structure, which DFT may not use (8 atoms): 7 s on 4 vCPUs (AMD EPYC).", "Our DFT code, r²SCAN+rVV10 single point, 2 runs (8 atoms): 20 s (36 k-points, spin-polarised) and 51 s (160 k-points) on 4 vCPUs (Intel Xeon).", "Our DFT code, r²SCAN+rVV10 relaxation (8 atoms, 36 k-points, 5 steps): 26 s on 4 vCPUs (Intel Xeon).", "Our DFT code, r²SCAN+rVV10 single point with band energies (8 atoms, 36 k-points, bands at 100 k-points): 10 s on 16 vCPUs (Intel Xeon).", "Our DFT code, r²SCAN+rVV10 single point with band energies (8 atoms, 36 k-points, bands at 20 k-points): 16 s on 4 vCPUs (Intel Xeon).", "Together these used 11 vCPU-minutes."]}}